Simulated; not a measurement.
{"formula": "La4ZnGa3", "space_group": "I4/mmm", "property": "pair of antisites", "of": {"defect": "Ga and Zn on each other's sites", "charge": 0}, "method": {"name": "r²SCAN supercell, relaxed in a fixed cell", "program": "dft", "known_error": "It wasn't checked against measurement; in our tests larger cells changed it by up to 0.52 eV, and may change it by more where the two atoms aren't neighbours or leave their sites."}, "notes": ["Two nearby atoms of unlike elements, from among Ga, La and Zn, were exchanged in a supercell of 48 atoms that repeats every 11.3 Å, and all atoms were relaxed in the fixed cell.", "An element's sites are numbered in the order in which the structure lists them."], "structure": {"cell": {"a": 5.313, "c": 15.214}, "sites": [["La", "8g", 0, 0.5, 0.1251], ["Zn", "2a", 0, 0, 0], ["Ga", "2b", 0, 0, 0.5], ["Ga", "4e", 0, 0, 0.2478]], "relaxed_in": "r²SCAN", "starting_structure": "a calculated one from the Alexandria database"}, "values": {"energy_to_exchange_two_nearby_atoms_eV": 0.01}, "ground_state": {"method": "r²SCAN", "program": "dft", "energy_above_hull_meV_per_atom": 50, "magnetic_order": "none"}, "notes_on_the_results": {"notes": ["The cheapest pair is Ga2–Zn (3.77 Å), whose exchange takes 0.01 eV.", "The mean distance to the atoms that were nearest to each site goes from 3.27 to 3.27 Å with Zn on Ga2's site (8 La) and from 3.27 to 3.26 Å with Ga on Zn's site (8 La).", "A learned potential (PET-OMat) gave DFT its first guesses, and found no other low minimum by pushing the atoms around this pair, leaving aside any in which it goes back. Also relaxed: Ga1–Zn (3.76 Å), 0.08 eV higher. Further pairs were relaxed only with that potential, which puts La–Zn (3.27 Å), Ga2–La (3.29 Å), Ga2–La (3.25 Å) and Ga1–La (3.27 Å) higher, though it can misrank them."]}, "run_times": {"this_property": ["The learned potential PET-OMat, relaxations of a supercell with an antisite pair (48 atoms, 6 defect positions): 31 s on 16 vCPUs (Intel Xeon).", "r²SCAN relaxation in a fixed cell, 3 runs (48 atoms, 18 k-points, 3 steps): 59 to 93 s each on 16 vCPUs (Intel Xeon), summing to 3.9 min.", "r²SCAN single point, 3 runs: from 49 s (8 atoms, 720 k-points) to 9.3 min (48 atoms, 120 k-points) on 16 vCPUs, summing to 14 min.", "r²SCAN single point (8 atoms, 108 k-points): 15 s on 4 vCPUs (Intel Xeon).", "Together these used 4.8 vCPU-hours.", "Its runs, timed or not, include those on the perfect crystal."]}}